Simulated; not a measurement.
{"formula": "MgMn3Rh3P4", "space_group": "P-6m2", "property": "magnetocrystalline anisotropy and orbital moments", "method": {"name": "r²SCAN with spin–orbit coupling, in the projected form, by second variation, summed by tetrahedra, without the spins' canting", "program": "dft", "known_error": "On 20 ferromagnetic metals in our tests, given their measured structures and orders, it had the measured easy direction for 16 and the anisotropy constant within a factor of two for 10, but another order can reverse its sign. r²SCAN has no unique form for spins that can tilt. On 60 random magnets with small cells, in the DFT code but with smearing, older PAW data and coarser k-meshes, the spin–orbit part in its multicollinear form, which we trust less, differed from the projected form's by a median of 21%, and had the other sign for 6."}, "notes": ["These values belong to the calculated collinear order, which may well not be the real one, and another order would have others.", "The anisotropy is for 0 K, and includes the dipolar energy. We haven't tested the orbital moments against measurements.", "An element's sites are numbered as they come in the structure.", "The remaining notes are on the crystal's structure and ground state.", "r²SCAN can give a metal moments that are too large, or that the real one lacks, and can choose the wrong order."], "caution": "Some of these results are doubtful; see the notes after them.", "structure": {"cell": {"a": 7.06, "c": 3.519}, "sites": [["Mg", "1a", 0, 0, 0], ["Mn", "3j", 0.54, 0.46, 0], ["Rh", "3k", 0.1979, 0.8021, 0.5], ["P", "1c", "1/3", "2/3", 0], ["P", "3k", 0.8215, 0.1785, 0.5]], "relaxed_in": "r²SCAN", "starting_structure": "a calculated one from the Open Quantum Materials Database"}, "values": {"anisotropy_constant_MJ_per_m3": -0.31, "anisotropy_energy_meV_per_magnetic_atom": -0.097, "easy_plane_at_right_angles_to": "c", "direction_is_clear_of_the_k_point_error": true, "orbital_moments_μB": {"spins along c": {"Mn": 0.017, "P1": 0.003}, "spins along a": {"Mn": 0.008, "P1": 0.004}}}, "ground_state": {"method": "r²SCAN", "program": "dft", "energy_above_hull_meV_per_atom": 1, "magnetic_order": "antiferromagnetic"}, "notes_on_the_results": {"notes": ["In the calculated order, spins are parallel out to 2.68 Å, and opposed in all of the Mn–Mn pairs at 3.52 Å and in none at 4.38 Å. The real crystal's pattern can be another.", "Spin–orbit coupling is added to the collinear state by second variation. In r²SCAN the spin moments within atomic spheres are Mn ±3.26, P1 ±0.09 μB.", "The spins lie in the plane at right angles to c. Along c they cost 0.097 meV per magnetic atom more, so K = −0.307 MJ/m³, to within about 0.053 from the k-points and how they are summed.", "In meV per magnetic atom, the energy along a less that along c is made of +0.025 from spin–orbit coupling in second variation with smearing, −0.018 from removing the smearing and −0.104 from the dipolar fields between the atoms (without a sample's shape). Half the change in each element's spin–orbit energy is Mg +0.000, Mn +0.045, Rh −0.040, P +0.010. That splits what two elements cause together equally between them, and would add up to the first part if second order were exact. The shares leave out what removing the smearing adds, so they are at best a rough guide to which element causes the anisotropy.", "Orbital moments are means over a site's atoms, projected on orthogonalised (Löwdin) atomic orbitals, in second variation, and positive where parallel to the atom's spin.", "The elements' parts nearly cancel, so second variation may be far off a self-consistent result.", "The dipolar part is summed over the spin density of the run without spin–orbit coupling. It leaves out each atom's field on itself, taking an atom to be all the points that lie nearest to it. With touching spheres as the atoms, it would be −0.102 meV per magnetic atom, in place of −0.104.", "In its projected form, r²SCAN sees the spin density only along the direction that is being tested, so a tilt of the spins away from that direction has no exchange field. Symmetry lets the spins cant when they lie along some of these directions. The projected form leaves out the energy of that canting, which can exceed the whole anisotropy, and reverse its sign.", "The finest k-mesh has 1,296 points. The directions' energies are summed on it by tetrahedra, which have no smearing but converge more slowly with the k-mesh. The density, the spin and orbital moments and the elements' shares have a Gaussian smearing of 0.1 eV. The PAW data and the cutoff, of 528 eV, are the defaults of the DFT code."]}, "run_times": {"this_property": ["r²SCAN single point (22 atoms, 162 k-points, spin-polarised): 38 s on 8 vCPUs (Intel Xeon).", "NumPy and SciPy, dipolar sum over the spin density: 10 s on 8 vCPUs (Intel Xeon).", "r²SCAN single point with force-theorem magnetic anisotropy, continued from the converged state (22 atoms, 162 k-points, 1,296-point k-mesh for the non-self-consistent bands, spin-polarised): 6.0 min on 8 vCPUs (Intel Xeon).", "Together these used 54 vCPU-minutes."]}}